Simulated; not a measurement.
{"formula": "Ba3Pd2Ag7", "space_group": "R-3m", "property": "orbital make-up of the electronic states", "method": {"name": "r²SCAN, with Löwdin's projections of the states", "program": "our DFT code", "known_error": "In our tests on 61 crystals, our DFT code and VASP agreed within 0.05 eV on a centre and 1 point on a share nine times in ten, but another choice of orbitals often changes a share by 10 to 60% of itself, and typically moves a centre by 0.1 eV, or by 0.3 for an early metal's d and 0.7 for a metal's p."}, "notes": ["Our DFT code projects the states on free atoms' orbitals, made orthogonal by Löwdin's method, and our own script averages over energy, so counts and shares are approximate.", "A shell's centre is the mean energy of the middle 80% of its filled states, over all its element's atoms, and its marks are the means around their 10% and 90% points. Its count includes its share of the bonds, so a formally empty shell has one too.", "Energies are from the Fermi level, and states are counted down to −12 eV, or −17 for Ba 5p. A shell may have gaps between its marks, so its centre is a mean and needn't be a level. Weight in a distant band can pull a mark far out, and the centre too.", "Densities of states are of both spins, and are converged to about 5%, except beside narrow peaks and in dips. Those at the Fermi level are averaged over about 0.1 eV, so beside a steep edge they take in its tail.", "The empty d shell of Ba is projected on for the shares, and not for the counts.", "The d shell of Ba is wide enough to take in part of the neighbours' states, so its weight at the Fermi level can be too high.", "These states are calculated without spin–orbit coupling, which would split Ba 5p."], "caution": "Some of these results are doubtful; see the notes after them.", "values": {"filled_shells": {"Ba 5p": {"electrons_per_atom": 6.0, "centre_eV": -14.13, "lower_mark_eV": -14.7, "upper_mark_eV": -13.7}, "Pd 4d": {"electrons_per_atom": 9.6, "centre_eV": -2.18, "lower_mark_eV": -4.0, "upper_mark_eV": -1.4}, "Ag 4d": {"electrons_per_atom": 9.9, "centre_eV": -4.91, "lower_mark_eV": -5.7, "upper_mark_eV": -3.9}}, "states_at_the_fermi_level_per_eV_per_atom": 0.52, "mean_states_per_eV_per_atom_in_ranges_from_the_fermi_level": {"−1.5 to 0 eV": 0.4, "−0.3 to 0 eV": 0.49, "0 to 0.3 eV": 0.48, "0 to 1.5 eV": 0.56}, "shares_at_the_fermi_level_percent": {"Ba 5d": 42, "Ag 4d": 7, "Pd 4d": 6, "the rest": 45}, "states_at_the_fermi_level_per_eV_per_atom_of_its_element": {"Ba 5d": 0.87, "Pd 4d": 0.18, "Ag 4d": 0.066}}, "structure": {"cell": {"a": 5.811, "c": 28.725}, "sites": [["Ba", "3a", 0, 0, 0], ["Ba", "6c", 0, 0, 0.1402], ["Pd", "6c", 0, 0, 0.3327], ["Ag", "3b", 0, 0, 0.5], ["Ag", "18h", 0.1662, 0.8338, 0.4117]], "relaxed_in": "r²SCAN", "starting_structure": "a calculated one from the Alexandria database"}, "ground_state": {"method": "r²SCAN", "program": "our DFT code", "energy_above_hull_meV_per_atom": 90, "magnetic_order": "none"}, "notes_on_the_results": {"notes": ["Within 1.5 eV of the Fermi level the density of states, per eV and atom and averaged over about 0.1 eV, is highest (0.87) at the lower end of that range. Within 1.5 eV of the Fermi level it is lowest (0.26) at −0.75 eV.", "The rest of the states lies in shells that aren't named, such as most elements' outer s, or in no orbital, as between the atoms. At the Fermi level it is so large that the named shells are a poor description. Most metals' empty p shells aren't projected on, so their neighbours' counts and shares take in part of that weight."]}, "run_times": {"this_property": ["Our DFT code, r²SCAN single point with density of states, 2 runs (12 atoms, 7×7×7 k-mesh, 13×13×13 k-mesh for the density of states): 27 to 88 s each on 16 vCPUs.", "Of these, the runs added for the analysis of the shells (methods run: r²SCAN) used 7.2 vCPU-minutes.", "Of these, the runs added for the analysis of the Fermi level (methods run: r²SCAN) used 23 vCPU-minutes.", "A calculation may also rest on runs that weren't added for it."]}}